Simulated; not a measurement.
{"formula": "C9H16BNS", "space_group": "Cc", "property": "relaxed structure and formation energy", "method": {"name": "r²SCAN+rVV10", "program": "dft", "known_error": "On molecular and organic crystals with hydrogen in our tests, none with a Hubbard U, it put 14 formation energies 0.1 eV per atom below their measured enthalpies, and made volumes 5% too small, on average. Its competing phases and elements may have used any of our builds. Put on one zero, their energies agreed within 0.13 meV per atom in nine of ten, but about one magnetic run in fifty ended in another state."}, "notes": ["The hull is built from a list of measured and predicted phases of these elements, in the same method. Most of those were relaxed by a learned potential and then loosely by DFT, which in a few left the potential's cell as it was.", "The formation energy leaves out zero-point energy, which matters with so much hydrogen.", "The cohesive energy is relative to free atoms, and not to free molecules.", "An organic compound can lie far above the hull and still keep, since its bonds change only over high barriers.", "The groups are judged by their atoms' distances, and leave out bonds to metals.", "A label such as C1 counts that element's sites, in the structure's order.", "Our list of phases has no other structure of this formula, so none was compared.", "In a crystal of molecules, the gap in r²SCAN+rVV10 was typically 35 to 45% narrower than by G₀W₀ in our tests."], "structure": {"cell": {"a": 5.863, "b": 26.057, "c": 7.153, "beta": 112.7}, "sites": [["C", "4a", 0, 0.0164, 0], ["C", "4a", 0.0288, 0.0976, 0.846], ["C", "4a", 0.0537, 0.3303, 0.6455], ["C", "4a", 0.141, 0.0556, 0.9672], ["C", "4a", 0.1302, 0.4388, 0.2903], ["C", "4a", 0.2433, 0.4806, 0.4104], ["C", "4a", 0.2709, 0.399, 0.2567], ["C", "4a", 0.4149, 0.3813, 0.8284], ["C", "4a", 0.4599, 0.2937, 0.7352], ["H", "4a", 0.021, 0.1957, 0.6334], ["H", "4a", 0.0616, 0.3438, 0.5037], ["H", "4a", 0.0874, 0.016, 0.5954], ["H", "4a", 0.1038, 0.12, 0.4406], ["H", "4a", 0.1399, 0.1281, 0.8213], ["H", "4a", 0.1488, 0.2063, 0.3476], ["H", "4a", 0.1306, 0.4893, 0.9353], ["H", "4a", 0.2051, 0.2658, 0.9759], ["H", "4a", 0.3414, 0.0537, 0.0369], ["H", "4a", 0.3032, 0.4068, 0.8791], ["H", "4a", 0.383, 0.2552, 0.7201], ["H", "4a", 0.414, 0.3946, 0.6837], ["H", "4a", 0.4562, 0.3069, 0.589], ["H", "4a", 0.4419, 0.144, 0.1952], ["H", "4a", 0.4302, 0.0636, 0.7209], ["H", "4a", 0.4766, 0.2082, 0.1254], ["B", "4a", 0.3083, 0.3069, 0.016], ["N", "4a", 0.3079, 0.3289, 0.8041], ["S", "4a", 0.1051, 0.3462, 0.1145]], "relaxed_in": "r²SCAN+rVV10", "before_relaxation": {"source": "a measured one from the Crystallography Open Database", "space_group": "Cc", "cell": {"a": 5.967, "b": 26.571, "c": 7.202, "beta": 112.47}, "sites": [["C", "4a", 0, 0.0179, 0], ["C", "4a", 0.0278, 0.0979, 0.8491], ["C", "4a", 0.0607, 0.3293, 0.6539], ["C", "4a", 0.1385, 0.0565, 0.9688], ["C", "4a", 0.1377, 0.4386, 0.2913], ["C", "4a", 0.2497, 0.4795, 0.4112], ["C", "4a", 0.2748, 0.3991, 0.2599], ["C", "4a", 0.4164, 0.38, 0.8327], ["C", "4a", 0.461, 0.2933, 0.7453], ["H", "4a", 0.0042, 0.1935, 0.6335], ["H", "4a", 0.0673, 0.3398, 0.5257], ["H", "4a", 0.0765, 0.0101, 0.5816], ["H", "4a", 0.0838, 0.1205, 0.4315], ["H", "4a", 0.1244, 0.124, 0.8284], ["H", "4a", 0.1284, 0.2065, 0.3441], ["H", "4a", 0.154, 0.4943, 0.9322], ["H", "4a", 0.2252, 0.2705, 0.9965], ["H", "4a", 0.3104, 0.0548, 0.0294], ["H", "4a", 0.3198, 0.4033, 0.8777], ["H", "4a", 0.3946, 0.2592, 0.7336], ["H", "4a", 0.4149, 0.3913, 0.7026], ["H", "4a", 0.4585, 0.3042, 0.6145], ["H", "4a", 0.4609, 0.1469, 0.1928], ["H", "4a", 0.4658, 0.0627, 0.7299], ["H", "4a", 0.4894, 0.2044, 0.1396], ["B", "4a", 0.3113, 0.3078, 0.0241], ["N", "4a", 0.3111, 0.3284, 0.8119], ["S", "4a", 0.1103, 0.347, 0.1191]]}}, "values": {"formation_energy_eV_per_atom": -0.119, "energy_above_hull_meV_per_atom": 165, "cohesive_energy_eV_per_atom": 4.44, "band_gap_eV": 3.49, "gap_is_direct": false, "least_direct_gap_eV": 3.54, "density_g_per_cm3": 1.19, "volume_Å3_per_atom": 9.0, "magnetic_order": "none", "covalent_groups_of_non_metals_per_formula_unit": {"C9H16BNS": 1}, "dimensions_of_bonding": 0, "is_polar": true, "nearest_neighbours_Å": {"C–H": 1.08, "H–B": 1.21, "C–C": 1.39, "C–N": 1.48, "C–S": 1.76}, "neighbours": {"C1, C2, C4, C5 and C6": "1 H at 1.08 to 1.09 Å and 2 C at 1.39 to 1.40 Å (C–C–C 119 to 121°)", "C3, C8 and C9": "3 H at 1.09 Å and 1 N at 1.48 to 1.49 Å", "C7": "2 C at 1.40 Å (119° apart) and 1 S at 1.76 Å", "H1 and H8": "1 B at 1.21 Å", "H2, H3, H4, H5, H6, H7, H9, H10, H11, H12, H13, H14, H15 and H16": "1 C at 1.08 to 1.09 Å", "B": "2 H at 1.21 Å (114° apart), 1 N at 1.62 Å and 1 S at 1.90 Å (N–B–S 112°)", "N": "3 C (1 at 1.48 and 2 at 1.49 Å) and 1 B at 1.62 Å", "S": "1 C at 1.76 Å and 1 B at 1.90 Å (C–S–B 110°)"}, "lowest_mixture_of_other_formulas": [{"formula": "CH4", "space_group": "I-43m", "share_of_atoms": 0.714, "formation_energy_eV_per_atom": -0.258, "structure_is_from": "the Materials Project"}, {"formula": "C", "share_of_atoms": 0.179}, {"formula": "BN", "space_group": "P6_3/mmc", "share_of_atoms": 0.071, "formation_energy_eV_per_atom": -1.409, "structure_is_from": "the Materials Project"}, {"formula": "S", "share_of_atoms": 0.036}], "energy_above_that_mixture_meV_per_atom": 165}, "measured": ["Measured at 100 K: a = 5.967 Å, b = 26.571 Å, c = 7.202 Å and β = 112.47° (Inorganic Chemistry, 2012; COD 4329857). The relaxed volume is 4.5% smaller. In the measured cell, the relaxed fractional coordinates put every atom but H within 0.05 Å of its measured place, and every H within 0.21 Å. A measured place of H is often rough, above all where it was found with X-rays, which hardly see H and put it too near the atom that it is bonded to."], "notes_on_the_results": {"notes": ["DFT reaches this structure both by itself and after a learned potential has taken the relaxation's first steps. No distortion of lower symmetry was looked for, except any that an order of spins or orbitals brings, so the crystal may be unstable against one.", "The strongest bonds, judged by their lengths, form separate C₉H₁₆BNS groups, and the shortest contact between those is H–H at 2.15 Å. Between atoms other than H it is C–C at 3.54 Å.", "The formation energy is relative to graphite, H₂ molecules, α-rhombohedral B, N₂ molecules and orthorhombic S₈.", "No moments survive from a start with parallel spins.", "The band gap is indirect, from the zone-boundary point k = (0, 1, 0) to the zone-boundary point k = (0.5, 0.5, 0). The least direct gap lies at the zone-boundary point k = (0.5, 0.5, 0). Here k is in the reciprocal axes of the conventional cell."]}, "run_times": {"relaxation_and_ground_state": ["The learned potential PET-MAD, first guess at the structure, which DFT may not use (56 atoms): 42 s on 4 vCPUs (AMD EPYC).", "r²SCAN+rVV10 single point, 2 runs (56 atoms, spin-polarised): 17 s (24 k-points) and 22 s (36 k-points) on 16 vCPUs (AMD EPYC).", "r²SCAN+rVV10 relaxation, 4 runs (56 atoms): from 18 s (15 k-points, 6 steps) to 38 s (24 k-points, 12 steps) on 16 vCPUs (AMD EPYC), summing to 1.7 min.", "r²SCAN+rVV10 single point with band energies, 2 runs (56 atoms, 30 k-points): 16 s (bands at 12 k-points) and 28 s (bands at 66 k-points) on 16 vCPUs (AMD EPYC).", "Together these used 52 vCPU-minutes."]}}